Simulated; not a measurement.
{"formula": "Hf2Rh5As", "space_group": "Pbam", "property": "electric field gradients and quadrupole couplings", "method": {"name": "r²SCAN", "program": "dft", "known_error": "In our tests on 74 crystals, 83 quadrupole couplings of various elements lay typically 10% from the measured ones, and within 25% four times in five, though small ones can be far off."}, "notes": ["The gradients are for atoms at rest. Vzz is the tensor's principal value of largest size. A coupling is the size of eQVzz/h, for the isotope's tabulated quadrupole moment Q (Stone, IAEA, INDC(NDS)-0833, 2021). A site's number counts its element's sites in the structure's order.", "Spin–orbit coupling is left out, which can move the gradients at and beside Hf. In our tests it moved some heavy elements' by next to nothing, and Bi's in Bi₂Se₃ by over half."], "caution": "Some of these results are doubtful; see the notes after them.", "structure": {"cell": {"a": 5.573, "b": 10.812, "c": 4.021}, "sites": [["Hf", "4g", 0.1746, 0.1426, 0], ["Rh", "2b", 0, 0, 0.5], ["Rh", "4g", 0.1869, 0.3944, 0], ["Rh", "4h", 0.0684, 0.7429, 0.5], ["As", "2d", 0, 0.5, 0.5]], "relaxed_in": "r²SCAN", "starting_structure": "a guess, made by putting other elements into another crystal's structure, and relaxing or resizing it with learned potentials"}, "values": {"sites": {"Hf": {"Vzz_1e21_V_per_m2": -8.94, "asymmetry": 0.08, "isotope": "177Hf", "quadrupole_coupling_size_MHz": 728, "highest_NQR_line_MHz": 156}, "Rh1": {"Vzz_1e21_V_per_m2": -6.94, "asymmetry": 0.82}, "Rh2": {"Vzz_1e21_V_per_m2": 2.94, "asymmetry": 0.15}, "Rh3": {"Vzz_1e21_V_per_m2": -6.16, "asymmetry": 0.18}, "As": {"Vzz_1e21_V_per_m2": 9.07, "asymmetry": 0.37, "Vzz_axis": "at 74° to its shortest bond (to Rh)", "isotope": "75As", "quadrupole_coupling_size_MHz": 68.2, "highest_NQR_line_MHz": 34.8}}}, "ground_state": {"method": "r²SCAN", "program": "dft", "energy_above_hull_meV_per_atom": 0, "magnetic_order": "none"}, "notes_on_the_results": {"notes": ["By Löwdin's projections, As's p orbital along the axis of Vzz holds 1.12 electrons, and the two across it 1.19 each on average. These counts move charge from anions to cations, so they compare only between sites with like neighbours, and to about 0.03 electron. In our tests an imbalance of under 0.2 electron followed the gradient poorly.", "At Hf, Rh1, Rh2 and Rh3, a coarser mesh of k-points may change the gradient by up to a quarter, or by 0.04 × 10²¹ V/m² where it is small.", "Where the asymmetry is near 1, Vzz's sign and axis say little.", "The remaining notes are on the crystal's structure and ground state.", "The ground state's bands, in r²SCAN, touch or overlap only slightly, and that functional can close a real gap."]}, "run_times": {"this_property": ["r²SCAN single point with electric field gradients, 2 runs (16 atoms): 19 s (378 k-points) and 80 s (780 k-points) on 16 vCPUs.", "r²SCAN single point (16 atoms, 378 k-points): 25 s on 16 vCPUs (AMD EPYC).", "Together these used 33 vCPU-minutes."]}}